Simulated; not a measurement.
{"formula": "LaRuIr2Ga4", "space_group": "R-3m", "property": "plasma frequency and Fermi velocity", "method": {"name": "r²SCAN", "program": "The DFT code and BoltzTraP2 26.3.1", "known_error": "In our tests on 28 metals, its plasma frequencies missed the measured ones by 13% in the median and were mostly too high, most of all in the magnets Fe and FeSn, at 1.7 and 2.6 times the measured."}, "notes": ["BoltzTraP2 interpolated the bands from 169 irreducible k-points. The sums over the Fermi surface are at 300 K, without spin–orbit coupling. The plasma frequency is Drude's, unscreened. All electrons are taken to have one mean free path λ, which isn't calculated. Correlations that make electrons heavier are left out."], "values": {"plasma_frequency_eV": 3.78, "rms_fermi_velocity_1e5_m_per_s": 5.11, "resistivity_times_mean_free_path_1e-16_ohm_m2": 18.3, "lowest_plasma_frequency_eV": 2.37, "highest_plasma_frequency_eV": 4.32, "resistivity_times_mean_free_path_along_best_axis_1e-16_ohm_m2": 14.3, "resistivity_times_mean_free_path_along_worst_axis_1e-16_ohm_m2": 41.8}, "structure": {"cell": {"a": 4.234, "c": 26.716}, "sites": [["La", "3a", 0, 0, 0], ["Ru", "3b", 0, 0, 0.5], ["Ir", "6c", 0, 0, 0.2345], ["Ga", "6c", 0, 0, 0.1337], ["Ga", "6c", 0, 0, 0.406]], "relaxed_in": "r²SCAN", "starting_structure": "a calculated one from the Alexandria database"}, "ground_state": {"method": "r²SCAN", "program": "dft", "energy_above_hull_meV_per_atom": 77, "magnetic_order": "none"}, "notes_on_the_results": {"notes": ["The plasma frequency is 4.32 eV in the ab plane and 2.37 along c, with a root mean square of 3.78. On their own k-mesh, these sums have 0.36 states per eV and atom at the Fermi level.", "The resistivity times λ is 14.3 × 10⁻¹⁶ Ω m² in the ab plane and 41.8 along c, with a harmonic mean of 18.3."]}, "run_times": {"this_property": ["r²SCAN single point with band energies (8 atoms, 392 k-points, bands at 66 k-points): 9 s on 4 vCPUs (AMD EPYC).", "r²SCAN single point with band energies, 2 runs (8 atoms, 392 k-points): 11 s (bands at 169 k-points) and 13 s (bands at 320 k-points) on 16 vCPUs (AMD EPYC).", "BoltzTraP2, band interpolation and Boltzmann transport, 2 runs (8 atoms, 5 bands): 5 s (66 irreducible k-points) and 5 s (169 irreducible k-points) on 4 vCPUs (AMD EPYC).", "Together these used 7.7 vCPU-minutes."]}}